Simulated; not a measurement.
{"formula": "BaFeSn3", "space_group": "I4mm", "property": "orbital make-up of the electronic states", "method": {"name": "r²SCAN, with Löwdin's projections of the states", "program": "our DFT code", "known_error": "In our tests on 61 crystals, our DFT code and VASP agreed within 0.05 eV on a centre and 1 point on a share nine times in ten, but another choice of orbitals often changes a share by 10 to 60% of itself, and typically moves a centre by 0.1 eV, or by 0.3 for an early metal's d and 0.7 for a metal's p."}, "notes": ["Our DFT code projects the states on free atoms' orbitals, made orthogonal by Löwdin's method, and our own script averages over energy, so counts and shares are approximate.", "A shell's centre is the mean energy of the middle 80% of its filled states, over all its element's atoms, and its marks are the means around their 10% and 90% points. Its count includes its share of the bonds, so a formally empty shell has one too.", "Energies are from the Fermi level, and states are counted down to −12 eV, or −17 for Ba 5p, Sn 5s and Sn 5p. A shell may have gaps between its marks, so its centre is a mean and needn't be a level. Weight in a distant band can pull a mark far out, and the centre too.", "Densities of states are of both spins, and are converged to about 5%, except beside narrow peaks and in dips. Those at the Fermi level are averaged over about 0.1 eV, so beside a steep edge they take in its tail.", "The rest of the states lies in shells that aren't named, such as most elements' outer s, or in no orbital, as between the atoms. Most metals' empty p shells aren't projected on, so their neighbours' counts and shares take in part of that weight.", "The empty d shell of Ba is projected on for the shares, and not for the counts.", "The d shell of Ba is wide enough to take in part of the neighbours' states, so its weight at the Fermi level can be too high.", "These states are calculated without spin–orbit coupling, which would split Ba 5p and Sn 5p.", "The remaining notes are on the crystal's structure and ground state.", "r²SCAN puts the magnetic metals Cr, Fe and Co too low in energy beside many of their compounds, so one that has been made can seem unstable, most of all where that element is among its competing phases. r²SCAN puts grey tin, the reference for Sn, about 0.1 eV per atom too far below white tin, the metal (against the real difference in Mehl et al., arXiv:2010.07168). So a metal's formation energy can be about 0.1 eV too high for each Sn atom, as our fit to measured intermetallics also finds, with a wide scatter. That changes its energy above the hull only where elemental Sn is a competing phase.", "r²SCAN can give a metal moments that are too large, or that the real one lacks, and can choose the wrong order."], "structure": {"cell": {"a": 4.929, "c": 11.134}, "sites": [["Ba", "2a", 0, 0, 0], ["Fe", "2a", 0, 0, 0.3427], ["Sn", "2a", 0, 0, 0.5778], ["Sn", "4b", 0, 0.5, 0.2476]], "relaxed_in": "r²SCAN", "starting_structure": "a calculated one from the Alexandria database"}, "values": {"filled_shells": {"Ba 5p": {"electrons_per_atom": 6.0, "centre_eV": -13.96, "lower_mark_eV": -14.1, "upper_mark_eV": -13.4}, "Fe 3d": {"electrons_per_atom": 6.8, "centre_eV": -2.44, "lower_mark_eV": -3.7, "upper_mark_eV": -0.5}, "Sn 5s": {"electrons_per_atom": 1.6, "centre_eV": -7.31, "lower_mark_eV": -9.7, "upper_mark_eV": -3.2}, "Sn 5p": {"electrons_per_atom": 3.0, "centre_eV": -2.76, "lower_mark_eV": -7.2, "upper_mark_eV": -0.7}}, "states_at_the_fermi_level_per_eV_per_atom": 0.32, "mean_states_per_eV_per_atom_in_ranges_from_the_fermi_level": {"−1.5 to 0 eV": 0.61, "−0.3 to 0 eV": 0.29, "0 to 0.3 eV": 0.42, "0 to 1.5 eV": 0.59}, "shares_at_the_fermi_level_percent": {"Fe 3d": 42, "Sn 5p": 35, "Ba 5d": 10, "Sn 5s": 7, "the rest": 6}, "states_at_the_fermi_level_per_eV_per_atom_of_its_element": {"Ba 5d": 0.16, "Fe 3d": 0.68, "Sn 5s": 0.037, "Sn 5p": 0.19}}, "ground_state": {"method": "r²SCAN", "program": "our DFT code", "energy_above_hull_meV_per_atom": 161, "magnetic_order": "antiferromagnetic"}, "notes_on_the_results": {"notes": ["Within 1.5 eV of the Fermi level the density of states, per eV and atom and averaged over about 0.1 eV, is highest (1.09) at −0.45 eV. It stays above half of that from −0.58 to −0.28 eV. Within 1.5 eV of the Fermi level it is lowest (0.26) at −0.10 eV."]}, "run_times": {"this_property": ["Our DFT code, r²SCAN single point with density of states, 2 runs (10 atoms, 196 k-points, 1,014-point k-mesh for the density of states, spin-polarised): 26 to 72 s each on 16 vCPUs.", "Of these, the runs added for the analysis of the shells (methods run: r²SCAN) used 19 vCPU-minutes.", "Of these, the runs added for the analysis of the Fermi level (methods run: r²SCAN) used 6.9 vCPU-minutes.", "A calculation may also rest on runs that weren't added for it."]}}